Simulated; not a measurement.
{"formula": "Si2TeSe3", "space_group": "Cm", "property": "Seebeck coefficient against doping and temperature", "of": {"carriers": "holes"}, "method": {"name": "Boltzmann equation at a constant relaxation time, on r²SCAN's bands with spin–orbit coupling and without rVV10", "program": "The DFT code and BoltzTraP2 26.3.1"}, "notes": ["BoltzTraP2 interpolated the bands from 214 k-points that symmetry leaves distinct, and misses further points near the edges by about 1 meV.", "Each mass is that of one parabolic band with as many holes and the same conductivity or Seebeck coefficient.", "The values without an axis are for grains of all orientations side by side. In so low a symmetry the axes are the conductivity's principal ones, which are found anew at each doping and temperature.", "While one sign of carrier conducts, the coefficient depends on how the relaxation time changes with energy, and not on its length. The second set of values has scattering in proportion to the density of states, which in doped crystals missed measurements by more, nearly always falling short, and sometimes had the wrong sign.", "The highest power factor is sought among the dopings of 10¹⁷ to 10²¹ per cm³ that give the coefficient the carriers' own sign, and leave the Fermi level within 0.5 eV of the gap.", "Doping only moves the Fermi level in the static crystal's bands, which is crude at 10²¹ per cm³. Phonon drag and polarons are left out, and whether the crystal can be so doped or so heated isn't calculated.", "The remaining notes are on the crystal's structure and ground state.", "The gap in r²SCAN+rVV10 is typically 20 to 30% too narrow, by our tests."], "caution": "Some of these results are doubtful; see the notes after them.", "values": {"net_doping_per_cm3": [1e+18, 1e+19, 1e+20, 1e+21], "seebeck_coefficient_microvolt_per_K": {"300 K": [619, 422, 231, 73], "600 K": [702, 503, 307, 120], "900 K": [738, 540, 342, 147]}, "seebeck_coefficient_with_scattering_by_density_of_states_microvolt_per_K": {"300 K": [557, 360, 178, 52], "600 K": [656, 458, 264, 91], "900 K": [695, 503, 306, 116]}, "seebeck_coefficient_by_axis_microvolt_per_K": {"best conducting": {"300 K": [618, 421, 229, 79], "600 K": [695, 497, 300, 125], "900 K": [743, 545, 347, 149]}, "second": {"300 K": [627, 430, 238, 66], "600 K": [709, 511, 314, 113], "900 K": [731, 534, 336, 141]}, "third": {"300 K": [602, 405, 217, 79], "600 K": [700, 502, 307, 129], "900 K": [741, 546, 348, 156]}}, "conductivity_over_relaxation_time_1e18_per_ohm_m_s": {"300 K": [0.018, 0.18, 1.8, 15], "600 K": [0.016, 0.16, 1.6, 14], "900 K": [0.014, 0.14, 1.3, 12]}, "conductivity_over_relaxation_time_by_axis_1e18_per_ohm_m_s": {"best conducting": {"300 K": [0.024, 0.24, 2.4, 20], "600 K": [0.021, 0.21, 2.0, 19], "900 K": [0.018, 0.18, 1.8, 16]}, "second": {"300 K": [0.022, 0.22, 2.2, 20], "600 K": [0.02, 0.2, 2.0, 17], "900 K": [0.017, 0.17, 1.7, 15]}, "third": {"300 K": [0.0082, 0.082, 0.77, 6.1], "600 K": [0.0067, 0.067, 0.65, 5.8], "900 K": [0.0058, 0.058, 0.57, 5.2]}}, "undoped_seebeck_coefficient_microvolt_per_K": {"900 K": -438}, "undoped_seebeck_coefficient_with_scattering_by_density_of_states_microvolt_per_K": {"900 K": -822}, "undoped_seebeck_coefficient_by_axis_microvolt_per_K": {"best conducting": {"900 K": -665}, "second": {"900 K": -440}, "third": {"900 K": -56}}, "undoped_conductivity_over_relaxation_time_1e18_per_ohm_m_s": {"900 K": 0.00064}, "undoped_conductivity_over_relaxation_time_by_axis_1e18_per_ohm_m_s": {"best conducting": {"900 K": 0.00082}, "second": {"900 K": 0.00061}, "third": {"900 K": 0.00049}}, "undoped_carriers_of_each_sign_per_cm3": {"900 K": 1.2e+16}, "fermi_level_below_the_valence_band_top_eV": {"300 K": [-0.12, -0.06, 0.01, 0.12], "600 K": [-0.3, -0.18, -0.06, 0.11], "900 K": [-0.5, -0.32, -0.14, 0.07]}, "conductivity_mass_in_electron_masses": {"300 K": [1.6, 1.6, 1.6, 1.8], "600 K": [1.8, 1.8, 1.8, 2.0], "900 K": [2.1, 2.1, 2.1, 2.3]}, "seebeck_mass_in_electron_masses": {"300 K": [2.7, 2.7, 2.7, 2.5], "600 K": [2.5, 2.5, 2.5, 2.3], "900 K": [2.2, 2.2, 2.2, 2.0]}, "highest_power_factor_over_relaxation_time_1e10_W_per_m_K2_s": {"300 K": 11, "600 K": 23, "900 K": 27}, "doping_at_that_power_factor_per_cm3": {"300 K": 3e+20, "600 K": 5e+20, "900 K": 7e+20}, "seebeck_coefficient_at_that_power_factor_microvolt_per_K": {"300 K": 148, "600 K": 171, "900 K": 182}, "gap_of_these_bands_eV": 1.52}, "structure": {"cell": {"a": 11.356, "b": 5.985, "c": 6.254, "beta": 122.02}, "sites": [["Si", "4b", 0, 0.2455, 0], ["Te", "2a", 0.3642, 0, 0.6309], ["Se", "2a", 0.1269, 0, 0.9208], ["Se", "2a", 0.6197, 0, 0.3191], ["Se", "2a", 0.88, 0, 0.0957]], "relaxed_in": "r²SCAN+rVV10", "starting_structure": "a calculated one from the Open Quantum Materials Database"}, "ground_state": {"method": "r²SCAN+rVV10", "program": "dft", "energy_above_hull_meV_per_atom": 31, "magnetic_order": "none"}, "notes_on_the_results": {"notes": ["The bands have a gap of 1.52 eV, against a gap of 1.52 eV without spin–orbit coupling.", "Within 0.3 eV of their top, the valence bands have maxima at a point near k = (0.57, 0, −0.63) (2 valleys) and at Γ (one valley, 0.25 eV lower). Here k is in the reciprocal axes of the conventional cell. Valleys with a barrier of under 15 meV between them count as one.", "The undoped values hang on the gap, and the coefficient above all on the assumption that electrons and holes have the same relaxation time. At 900 K they hold only for a perfect crystal, since a real one's defects can outnumber so few carriers. At 900 K the coefficient can be tens of μV/K off, since the sums count no state over 18 kT from the Fermi level. At 300 and 600 K the gap is too wide for the sums to give them."], "on_the_method": {"known_error": "In our only tests with gaps over 1 eV in r²SCAN, on three oxides and TiCoSb, whose gaps reach 2.2 eV, it fell short of all 14 measured coefficients, typically by a third."}}, "run_times": {"this_property": ["r²SCAN single point, 2 runs (6 atoms): 9 s (48 k-points) and 19 s (240 k-points) on 4 vCPUs (AMD EPYC).", "r²SCAN single point with band energies, 2 runs (6 atoms, 48 k-points): 10 s (bands at 15 k-points) and 22 s (bands at 116 k-points) on 4 vCPUs (AMD EPYC).", "r²SCAN+SOC single point with band energies, 2 runs (6 atoms, 48 k-points): 16 s (bands at 69 k-points) and 49 s (bands at 169 k-points) on 16 vCPUs (AMD EPYC).", "r²SCAN+SOC single point with band energies (6 atoms, 48 k-points, bands at 12 k-points): 24 s on 4 vCPUs (AMD EPYC).", "BoltzTraP2, band interpolation and Boltzmann transport (6 atoms, 12 bands, 214 irreducible k-points): 8 s on 4 vCPUs (AMD EPYC).", "BoltzTraP2, band interpolation and search for valleys (6 atoms, 12 bands, 214 irreducible k-points): 3 s on 4 vCPUs (AMD EPYC).", "Together these used 24 vCPU-minutes."]}}